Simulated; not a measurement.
{"formula": "SrCu2O2", "space_group": "I4_1/amd", "property": "relaxed structure and ground state", "method": {"name": "rev-vdW-DF2", "program": "VASP 6.6.1", "in_general": "The crystal is relaxed with density functional theory in VASP, a plane-wave PAW code, using rev-vdW-DF2, a nonlocal van der Waals functional, with spin. DFT starts from a learned potential's guess (PET-MAD or PET-OMat) where that lies near the starting structure, and from the starting structure too where the guess goes far. A few collinear magnetic orders are tried wherever a moment survives, and the relaxation keeps the starting symmetry unless such an order lowers it. All this is at 0 K, for perfectly ordered crystals, without zero-point energy, spin–orbit coupling or a Hubbard U. VASP gives the energies, forces and stresses, and our own optimiser moves the atoms and the cell, with the stress corrected for the finite cutoff."}, "structure": {"origin_choice": 2, "cell": {"a": 5.465, "c": 9.845}, "sites": [["Sr", "4a", 0, 0.75, 0.125], ["Cu", "8d", 0, 0, 0.5], ["O", "8e", 0, 0.25, 0.1237]], "relaxed_in": "rev-vdW-DF2", "starting_structure": "a calculated one from the Materials Project", "before_relaxation": {"space_group": "I4_1/amd", "origin_choice": 2, "cell": {"a": 5.451, "c": 9.829}, "sites": [["Sr", "4a", 0, 0.75, 0.125], ["Cu", "8d", 0, 0, 0.5], ["O", "8e", 0, 0.25, 0.1248]]}}, "values": {"volume_Å3_per_atom": 14.7, "density_g_per_cm3": 5.57, "formation_energy_eV_per_atom": -1.51, "band_gap_eV": 1.89, "least_direct_gap_eV": 1.89, "magnetic_order": "none"}, "notes_on_the_results": {"notes": ["Relaxed SrCu₂O₂: space group I4_1/amd, 10 atoms in the primitive cell, 14.70 Å³ per atom, 5.57 g/cm³", "Neighbours: Sr has 6 O (2 at 2.45 and 4 at 2.73 Å) [SrO₆ octahedron, uneven bonds]. Cu has 2 O at 1.85 Å (180° apart) and 2 Cu at 2.73 Å. O has 2 Cu at 1.85 Å (95° apart) and 3 Sr (1 at 2.45 and 2 at 2.73 Å). The shortest Sr–Cu distance is 3.29 Å and Sr–Sr 3.68 Å.", "Formation energy: −1.510 eV per atom, from fcc Sr (space group Fm-3m), fcc Cu (space group Fm-3m) and O₂ molecules.", "Magnetism: no moments survive from a start with parallel spins.", "Band gap (rev-vdW-DF2): 1.89 eV, direct, at Γ."]}, "run_times": {"this_calculation": ["VASP, rev-vdW-DF2 single point, 2 runs (10 atoms): 43 s (32 k-points, spin-polarised, light settings) and 53 s (147 k-points) on 16 vCPUs (AMD EPYC).", "The learned potential PET-OMat, finite-difference Hessian to precondition DFT's relaxation (10 atoms): 7 s on 4 vCPUs (Intel Xeon).", "VASP, rev-vdW-DF2 relaxation (10 atoms, 32 k-points, 3 steps): 77 s on 16 vCPUs (Intel Xeon).", "VASP, rev-vdW-DF2 single point with band energies (10 atoms, 75 k-points, bands at 64 k-points): 99 s on 16 vCPUs (AMD EPYC).", "Together these used 73 vCPU-minutes."]}}